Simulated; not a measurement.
{"formula": "CaFe5As3", "space_group": "P2_1/m", "property": "magnetocrystalline anisotropy and orbital moments", "method": {"name": "r²SCAN with spin–orbit coupling, in the projected form, by second variation, summed by tetrahedra, without the spins' canting", "program": "dft", "known_error": "On 20 ferromagnetic metals in our tests, given their measured structures and orders, it had the measured easy direction for 16 and the anisotropy constant within a factor of two for 10, but another order can reverse its sign. r²SCAN has no unique form for spins that can tilt. On 60 random magnets with small cells, in the DFT code but with smearing, older PAW data and coarser k-meshes, the spin–orbit part in its multicollinear form, which we trust less, differed from the projected form's by a median of 21%, and had the other sign for 6."}, "notes": ["These values belong to the calculated collinear order, which may well not be the real one, and another order would have others.", "The anisotropy is for 0 K, and includes the dipolar energy. We haven't tested the orbital moments against measurements.", "The remaining notes are on the crystal's structure and ground state.", "r²SCAN puts the magnetic metals Cr, Fe and Co too low in energy beside many of their compounds, so one that has been made can seem unstable, most of all where that element is among its competing phases.", "r²SCAN can give a metal moments that are too large, or that the real one lacks, and can choose the wrong order."], "caution": "Some of these results are doubtful; see the notes after them.", "structure": {"cell": {"a": 7.256, "b": 3.757, "c": 10.166, "beta": 100.2}, "sites": [["Ca", "2e", 0.1909, 0.25, 0.2745], ["Fe", "2e", 0.1015, 0.25, 0.5979], ["Fe", "2e", 0.3805, 0.25, 0.0063], ["Fe", "2e", 0.4499, 0.25, 0.5912], ["Fe", "2e", 0.6876, 0.25, 0.2468], ["Fe", "2e", 0.8709, 0.25, 0.9958], ["As", "2e", 0.1007, 0.25, 0.8397], ["As", "2e", 0.568, 0.25, 0.832], ["As", "2e", 0.7542, 0.25, 0.5041]], "relaxed_in": "r²SCAN", "starting_structure": "a measured one from the Crystallography Open Database"}, "values": {"anisotropy_constant_MJ_per_m3": 0.0042, "anisotropy_energy_meV_per_magnetic_atom": 0.0007, "hard_axis": "[0.29 0 1]", "direction_is_clear_of_the_k_point_error": false, "spin_magnetisation_T": 0.31, "orbital_moments_μB": {"spins along b": {"Fe1": 0.068, "Fe2": 0.057, "Fe3": 0.067, "Fe4": 0.064, "Fe5": 0.061, "As3": -0.001}, "spins along [1 0 −0.02]": {"Fe1": 0.068, "Fe2": 0.063, "Fe3": 0.067, "Fe4": 0.069, "Fe5": 0.065, "As3": -0.003}}}, "ground_state": {"method": "r²SCAN", "program": "dft", "energy_above_hull_meV_per_atom": 41, "magnetic_order": "ferrimagnetic"}, "notes_on_the_results": {"notes": ["In the calculated order, spins are parallel out to 2.94 Å, and opposed in all of the Fe2–Fe4 pairs at 3.00 Å and in all of the Fe4–Fe5 pairs at 3.08 Å. An element's sites are numbered as they come in the structure. The real crystal's pattern can be another.", "Spin–orbit coupling is added to the collinear state by second variation. In r²SCAN the spin moments within atomic spheres are Fe1 2.87, Fe2 −2.63, Fe3 2.87, Fe4 3.15, Fe5 −2.71, As1 0.04, As2 0.04 μB.", "The easiest direction comes out as b. Spins along [1 0 −0.02] cost 0.0007 meV per magnetic atom more, and along [0.29 0 1], the hardest, 0.0761. The barrier between the first two is K = 0.004 MJ/m³, to within about 0.023 from the k-points and how they are summed. K is too near its error, so which direction is easier isn't settled.", "In meV per magnetic atom, the energy along [1 0 −0.02] less that along b is made of −0.0140 from spin–orbit coupling in second variation with smearing, +0.0016 from removing the smearing and +0.0132 from the dipolar fields between the atoms (without a sample's shape). Half the change in each element's spin–orbit energy is Ca +0.0013, Fe +0.0104, As −0.0251. That splits what two elements cause together equally between them, and would add up to the first part if second order were exact.", "Orbital moments are means over a site's atoms, projected on orthogonalised (Löwdin) atomic orbitals, in second variation, and positive where parallel to the atom's spin.", "The anisotropy field 2|K|/M would be 0.0339 T and the hardness 0.23, but no field, magnetic hardness or energy product is given as a value, since K's sign isn't settled.", "The dipolar part is summed over the spin density of the run without spin–orbit coupling. It leaves out each atom's field on itself, taking an atom to be all the points that lie nearest to it. With touching spheres as the atoms, it would be +0.0131 meV per magnetic atom, in place of +0.0132.", "In its projected form, r²SCAN sees the spin density only along the direction that is being tested, so a tilt of the spins away from that direction has no exchange field. Symmetry lets the spins cant when they lie along some of these directions. The projected form leaves out the energy of that canting, which can exceed the whole anisotropy, and reverse its sign.", "The finest k-mesh has 1,200 points. The directions' energies are summed on it by tetrahedra, which have no smearing but converge more slowly with the k-mesh. The density, the spin and orbital moments and the elements' shares have a Gaussian smearing of 0.1 eV. The PAW data and the cutoff, of 561 eV, are the defaults of the DFT code."]}, "run_times": {"this_property": ["r²SCAN single point (18 atoms, 150 k-points, spin-polarised): 54 s on 8 vCPUs (Intel Xeon).", "NumPy and SciPy, dipolar sum over the spin density: 11 s on 8 vCPUs (Intel Xeon).", "r²SCAN single point with force-theorem magnetic anisotropy, continued from the converged state (18 atoms, 150 k-points, 1,200-point k-mesh for the non-self-consistent bands, spin-polarised): 13 min on 8 vCPUs (Intel Xeon).", "Together these used 1.8 vCPU-hours."]}}